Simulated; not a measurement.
{"formula": "Hf6As2S", "space_group": "C2/m", "property": "electric field gradients and quadrupole couplings", "method": {"name": "r²SCAN", "program": "dft", "known_error": "In our tests on 74 crystals, 83 quadrupole couplings of various elements lay typically 10% from the measured ones, and within 25% four times in five, though small ones can be far off."}, "notes": ["The gradients are for atoms at rest. Vzz is the tensor's principal value of largest size. A coupling is the size of eQVzz/h, for the isotope's tabulated quadrupole moment Q (Stone, IAEA, INDC(NDS)-0833, 2021). A site's number counts its element's sites in the structure's order.", "Spin–orbit coupling is left out, which can move the gradients at and beside Hf. In our tests it moved some heavy elements' by next to nothing, and Bi's in Bi₂Se₃ by over half."], "caution": "Some of these results are doubtful; see the notes after them.", "structure": {"cell": {"a": 11.488, "b": 3.555, "c": 8.485, "beta": 90.49}, "sites": [["Hf", "4i", 0.0556, 0, 0.7154], ["Hf", "4i", 0.3526, 0, 0.9422], ["Hf", "4i", 0.358, 0, 0.5618], ["As", "4i", 0.2619, 0, 0.2526], ["S", "2a", 0, 0, 0]], "relaxed_in": "r²SCAN", "starting_structure": "a calculated one from the Alexandria database"}, "values": {"sites": {"Hf1": {"Vzz_1e21_V_per_m2": 12.2, "asymmetry": 0.27, "isotope": "177Hf", "quadrupole_coupling_size_MHz": 997, "highest_NQR_line_MHz": 212}, "Hf2": {"Vzz_1e21_V_per_m2": -9.7, "asymmetry": 0.2, "isotope": "177Hf", "quadrupole_coupling_size_MHz": 790, "highest_NQR_line_MHz": 169}, "Hf3": {"Vzz_1e21_V_per_m2": 5.11, "asymmetry": 0.37, "isotope": "177Hf", "quadrupole_coupling_size_MHz": 417, "highest_NQR_line_MHz": 88.0}, "As": {"Vzz_1e21_V_per_m2": -5.11, "asymmetry": 0.23, "Vzz_axis": "along b", "isotope": "75As", "quadrupole_coupling_size_MHz": 38.4, "highest_NQR_line_MHz": 19.4}, "S": {"Vzz_1e21_V_per_m2": 1.35, "asymmetry": 0.8, "isotope": "33S", "quadrupole_coupling_size_MHz": 2.26, "highest_NQR_line_MHz": 1.25}}}, "ground_state": {"method": "r²SCAN", "program": "dft", "energy_above_hull_meV_per_atom": 66, "magnetic_order": "none"}, "notes_on_the_results": {"notes": ["By Löwdin's projections, As's p orbital along the axis of Vzz holds 1.27 electrons, and the two across it 1.25 each on average. These counts move charge from anions to cations, so they compare only between sites with like neighbours, and to about 0.03 electron. In our tests an imbalance of under 0.2 electron followed the gradient poorly.", "At Hf1, Hf2, Hf3 and S, a coarser mesh of k-points may change the gradient by up to a quarter, or by 0.04 × 10²¹ V/m² where it is small."]}, "run_times": {"this_property": ["r²SCAN single point with electric field gradients, 2 runs (9 atoms): 29 s (1,080 k-points) and 70 s (2,304 k-points) on 16 vCPUs (Intel Xeon).", "r²SCAN single point (9 atoms, 576 k-points): 22 s on 16 vCPUs (AMD EPYC).", "Together these used 32 vCPU-minutes."]}}